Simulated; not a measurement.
{"formula": "MgRh2Ir", "space_group": "Cmmm", "property": "optical response and colour of a metal", "method": {"name": "r²SCAN", "program": "dft", "known_error": "In our tests on 21 metals, its reflectance near 633 nm missed the measured one by 4 percentage points in the median, but by 19 to 28 in copper, TiN and AuAl₂, and in an earlier test by 38 in VN."}, "notes": ["The spectrum is that of independent particles, without local fields or spin–orbit coupling. The free electrons' damping isn't calculated, but taken as 0.1 eV. The transitions between bands are smeared by 0.1 eV, and their lifetimes, which would smooth peaks and dips, are left out.", "A reflectance is a flat surface's at normal incidence, and the colour is that of its mirror reflection in daylight. They and ε are means over polarisations. The film is free-standing and has that mean ε, and the sunlight is AM1.5G. The sphere is far smaller than the wavelength, and a value for a range is a mean over photon energy.", "The lowest plasmon is taken as the first energy at which ε₁ rises through zero with an ε₂ under 2, or under 5 if that zero is sharp. The strongest peak of energy loss can lie far higher. Over 8 eV ε₁ often grazes zero, so the plasmon can be many eV wide, and another zero could have counted. Its energy hasn't been tested against measurement."], "caution": "The crystal's structure or ground state is in some doubt; see the notes after the results.", "structure": {"cell": {"a": 5.472, "b": 7.574, "c": 2.743}, "sites": [["Mg", "2a", 0, 0, 0], ["Rh", "4f", 0.25, 0.25, 0.5], ["Ir", "2b", 0.5, 0, 0]], "relaxed_in": "r²SCAN", "starting_structure": "a calculated one from the Alexandria database"}, "values": {"unscreened_plasma_energy_of_free_electrons_eV": 6.78, "least_unscreened_plasma_energy_over_polarisations_eV": 5.91, "polarisation_of_plasmon_and_onset": "along c", "lowest_plasmon_eV": 12.94, "interband_onset_eV": null, "reflectance_percent": {"450 nm": 67, "550 nm": 75, "633 nm": 76, "650 nm": 76}, "permittivity_at_633_nm": {"ε1": -22, "ε2": 23}, "interband_ε2": {"0.5 eV": 96, "0.75 eV": 91, "1 eV": 61, "1.25 eV": 42, "1.5 eV": 37, "2 eV": 22, "3 eV": 11, "5 eV": 6.0}, "plasmonic_quality_−ε1/ε2_at_633_nm": 0.95, "colour_CIELAB": {"L*": 89, "a*": -2, "b*": 6, "C*": 6}, "sunlight_absorbed_by_an_opaque_piece_percent": 24, "daylight_through_a_10_nm_film_percent": 19, "width_of_hyperbolic_range_eV": 0.0, "absorption_of_a_small_sphere_in_water_um2_per_um3": {"400 to 700 nm": 13, "700 to 1350 nm": 2.4}, "mean_interband_ε2_from_800_to_2500_nm": 64}, "ground_state": {"method": "r²SCAN", "program": "dft", "energy_above_hull_meV_per_atom": 17, "magnetic_order": "none"}, "notes_on_the_results": {"notes": ["The free electrons' plasma energy is 6.78 eV (5.9 along a, 6.1 along b and 8.1 along c). The plasmon is given for light polarised along c, where the crystal conducts best. That polarisation's ε₁ first rises through zero at 7.22 eV, but with an ε₂ of 3.5 that is too damped to count as a plasmon. With such a loss a zero counts only if its width is under a fifth of its energy, and this one's width is 2.93 eV. The lowest zero that is sharp, or has little loss, is the plasmon at 12.94 eV.", "For light polarised along c, the ε₂ of the transitions between bands is already over 1 at 0.3 eV, the lowest energy that is looked at, so no onset is given. A clear window, in which it stays under 1 just above the plasmon, is looked for only where the plasmon lies under 5 eV.", "At 633 nm, depending on the polarisation, it reflects 75% along a, 73% along b and 80% along c, a contrast of 7 points.", "The absorption of a small sphere of it in water has no strong, clear peak between 0.5 and 5 eV, but rises to 89 μm² per μm³ by 5 eV. The sphere's plasmon needs ε₁ near −3.5 and a small ε₂.", "From 7.23 eV to 7.55 eV, ε₁ is negative for one polarisation and positive for another. But to count as hyperbolic it has to be larger in size than ε₂ in both, and no such range is 0.05 eV wide. Within that stretch it comes nearest at 7.40 eV, where ε is −0.85 + 3.8i along a, −0.15 + 4.1i along b and 0.52 + 3.8i along c.", "The remaining notes are on the crystal's structure and ground state.", "Learned potentials relaxed some other structures of this formula and put them higher, and DFT didn't calculate them, so one may still be lower."]}, "run_times": {"this_property": ["r²SCAN single point with independent-particle optics (4 atoms, 1,024 k-points, 66 bands, k·p interpolation between the k-points): 58 s on 4 vCPUs (AMD EPYC)."]}}